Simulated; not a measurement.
{"formula": "BaSi7P10", "space_group": "P1", "property": "point defect", "of": {"defect": "O on P's site", "site": ["P", "1a", 0.5436, 0.1678, 0.9136]}, "method": {"name": "HSE06 supercell at one k-point, with the atoms held where r²SCAN left them after a search in PBEsol, and corrected for its size", "program": "VASP 6.6.1, with our DFT code for the band gap and the permittivities, and pydefect 0.10.1 for the correction", "known_error": "Twenty donors' levels were 0.13 eV from measured ones on average, but the eight deeper than 0.1 eV were 0.3 off and the worst 1.2."}, "notes": ["Only the nearest neighbours are listed, so longer bonds may be left out.", "A shallow level's depth isn't the hybrid's own, since the model takes its mass and permittivity from the study in r²SCAN."], "caution": "Some of these results are doubtful; see the notes after them.", "values": {"host_band_gap_eV": 1.38, "stable_charges": [1, 0], "transition_levels": [{"charges": "+1/0", "above_valence_band_eV": 1.35, "below_conduction_band_eV": 0.03, "kind": "shallow donor"}]}, "structure": {"cell": {"a": 6.218, "b": 8.157, "c": 8.203, "alpha": 106.8, "beta": 98.75, "gamma": 105.32}, "sites": [["Ba", "1a", -0.002, 0.0011, 0.0004], ["Si", "1a", 0.0407, 0.825, 0.4482], ["Si", "1a", 0.2354, 0.586, 0.0878], ["Si", "1a", 0.4145, 0.2986, 0.7394], ["Si", "1a", 0.4861, 0.6427, 0.5236], ["Si", "1a", 0.5692, 0.0114, 0.3634], ["Si", "1a", 0.6651, 0.3833, 0.1722], ["Si", "1a", 0.9463, 0.4645, 0.6196], ["P", "1a", 0.1008, 0.3566, 0.8182], ["P", "1a", 0.2087, 0.7265, 0.6459], ["P", "1a", 0.2784, 0.092, 0.4575], ["P", "1a", 0.3527, 0.4327, 0.2535], ["P", "1a", 0.4493, 0.8453, 0.0837], ["P", "1a", 0.5436, 0.1678, 0.9136], ["P", "1a", 0.6659, 0.554, 0.7262], ["P", "1a", 0.7554, 0.9069, 0.5576], ["P", "1a", 0.8352, 0.255, 0.3486], ["P", "1a", 0.9178, 0.6393, 0.1659]], "relaxed_in": "r²SCAN", "starting_structure": "a calculated one from the Open Quantum Materials Database"}, "ground_state": {"method": "r²SCAN", "program": "our DFT code", "energy_above_hull_meV_per_atom": 0, "magnetic_order": "none"}, "notes_on_the_results": {"notes": ["Charges from +1 to −1 were calculated, in a supercell of 54 atoms whose images lie 9.6 Å apart. There, at one mean-value k-point, away from Γ, VASP relaxed 13 defect structures with PBEsol, and then, with r²SCAN, the best at each charge that the defect held. A relaxation stops, often at its first step in the second functional, once it is predicted to gain under 4 meV more in the first or 8 meV in the second, and that gain is counted. One that runs out of steps may have up to 50 meV left. The size correction (after Kumagai and Oba) uses a static permittivity of 13.2 to 14.4 by axis. Of three sites it is on the one that is lowest at a charge of +1, by 1.18 and 1.46 eV in PBEsol. Its other charges were started only there, and on another site its levels may differ. Of the ten sites that P has, only three were calculated.", "VASP then ran HSE06 on two of the defect's structures and on the perfect cell, with the atoms held. Those are the states that were stable in r²SCAN or might become so, and the hybrid hasn't tested any other charge. The valence-band top is the perfect cell's highest level, moved by r²SCAN's step from its k-point to the true top, and the gap of 1.4 eV is HSE06's by our DFT code.", "As the Fermi level rises through the gap, the defect's charge goes from +1 to 0. (+1/0) is shallow: no deeper state of its electron was found, and a hydrogen-like model with a calculated band mass of 0.38 free-electron masses binds it by roughly 0.027 eV. No negative state was found to be stable in the gap.", "Counting from the valence-band top, the study from r²SCAN's energies, in the same gap, has (+1/0) shallow, about 0.027 eV from the conduction-band bottom by a hydrogen-like model.", "At a charge of +1, it has 2 Si at 1.68 Å, where P had 2 Si at 2.19 Å, and lies 0.9 Å off the site.", "In HSE06 some of the charge is in a band at a charge of 0, so that state is left out.", "These further numbers aren't settled. A state at a charge of 0 isn't counted, since some of the charge is in a band. If it is counted, then by HSE06's own states, at +1 and 0, (+1/0) lies 0.09 eV inside the conduction band. The energy of so spread an electron depends on the cell. At its one k-point, the perfect crystal's lowest empty level lies 0.37 eV above the conduction-band bottom, and the electron gains up to 0.12 eV by exchange with itself.", "The remaining notes are on the crystal's structure and ground state.", "At its size, the gap in r²SCAN is typically 20 to 40% too narrow, by our tests, and can be under half the real one."]}, "run_times": {"this_property": ["Our DFT code, r²SCAN single point (18 atoms, 36 k-points): 16 s on 4 vCPUs (AMD EPYC).", "Our DFT code, HSE06 single point with band energies (18 atoms, 45 k-points, bands at 5 k-points): 11 min on 32 vCPUs (AMD EPYC).", "Our DFT code, r²SCAN single point with band energies (18 atoms, 60 k-points, bands at 4 k-points): 9 s on 16 vCPUs (AMD EPYC).", "Our DFT code, r²SCAN DFPT Γ-point phonons, permittivity and Born charges with their ground state (18 atoms, 80 k-points, further k-points of its own for the field's response): 3.5 min on 16 vCPUs (AMD EPYC).", "pydefect, finite-size charge corrections, 13 runs: 2 to 3 s each on 4 vCPUs (AMD EPYC), summing to 33 s.", "Its runs, timed or not, include those on the perfect crystal, and the semilocal search for the defect's structures."]}}